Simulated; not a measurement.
{"formula": "HfNiRh4Zn2", "space_group": "P4/mmm", "property": "magnetocrystalline anisotropy and orbital moments", "method": {"name": "r²SCAN with spin–orbit coupling, in the projected form, by second variation, summed by tetrahedra, without the spins' canting", "program": "dft", "known_error": "On 20 ferromagnetic metals in our tests, given their measured structures and orders, it had the measured easy direction for 16 and the anisotropy constant within a factor of two for 10, but another order can reverse its sign. r²SCAN has no unique form for spins that can tilt. On 60 random magnets with small cells, in the DFT code but with smearing, older PAW data and coarser k-meshes, the spin–orbit part in its multicollinear form, which we trust less, differed from the projected form's by a median of 21%, and had the other sign for 6."}, "notes": ["With so heavy an element, second variation can be a third off a self-consistent result.", "The anisotropy is for 0 K, and includes the dipolar energy. We haven't tested the orbital moments against measurements.", "The remaining notes are on the crystal's structure and ground state.", "r²SCAN can give a metal moments that are too large, or that the real one lacks, and can choose the wrong order."], "structure": {"cell": {"a": 4.285, "c": 6.092}, "sites": [["Hf", "1a", 0, 0, 0], ["Ni", "1d", 0.5, 0.5, 0.5], ["Rh", "4i", 0, 0.5, 0.2641], ["Zn", "1b", 0, 0, 0.5], ["Zn", "1c", 0.5, 0.5, 0]], "relaxed_in": "r²SCAN", "starting_structure": "a calculated one from the Open Quantum Materials Database"}, "values": {"anisotropy_constant_MJ_per_m3": -0.28, "anisotropy_energy_meV_per_magnetic_atom": -0.2, "easy_plane_at_right_angles_to": "c", "direction_is_clear_of_the_k_point_error": true, "field_that_turns_it_out_of_the_plane_T": 3.1, "spin_magnetisation_T": 0.23, "orbital_moments_μB": {"spins along c": {"Hf": -0.006, "Ni": 0.101, "Rh": 0.022}, "spins along a": {"Hf": -0.007, "Ni": 0.096, "Rh": 0.021}}}, "ground_state": {"method": "r²SCAN", "program": "dft", "energy_above_hull_meV_per_atom": 46, "magnetic_order": "ferromagnetic"}, "notes_on_the_results": {"notes": ["Spin–orbit coupling is added to the collinear state by second variation. In r²SCAN the spin moments within atomic spheres are Hf −0.07, Ni 1.19, Rh 0.36 μB. The magnetic atoms are taken to be those of Ni.", "The spins lie in the plane at right angles to c. Along c they cost 0.198 meV per magnetic atom more, so K = −0.284 MJ/m³, to within about 0.030 from the k-points and how they are summed.", "In meV per magnetic atom, the energy along a less that along c is made of −0.171 from spin–orbit coupling in second variation with smearing, −0.024 from removing the smearing and −0.003 from the dipolar fields between the atoms (without a sample's shape). Half the change in each element's spin–orbit energy is Hf +0.016, Ni +0.085, Rh −0.244, Zn −0.003. That splits what two elements cause together equally between them, and would add up to the first part if second order were exact.", "Orbital moments are means over a site's atoms, projected on orthogonalised (Löwdin) atomic orbitals, in second variation, and positive where parallel to the atom's spin.", "As a magnet it has no easy axis, and so no magnetic hardness.", "The dipolar part is summed over the spin density of the run without spin–orbit coupling. It leaves out each atom's field on itself, taking an atom to be all the points that lie nearest to it.", "In its projected form, r²SCAN sees the spin density only along the direction that is being tested, so a tilt of the spins away from that direction has no exchange field. Symmetry lets the spins cant when they lie along some of these directions. The projected form leaves out the energy of that canting, which can exceed the whole anisotropy, and reverse its sign.", "The finest k-mesh has 3,456 points. The directions' energies are summed on it by tetrahedra, which have no smearing but converge more slowly with the k-mesh. The density, the spin and orbital moments and the elements' shares have a Gaussian smearing of 0.1 eV. The PAW data and the cutoff, of 528 eV, are the defaults of the DFT code."]}, "run_times": {"this_property": ["r²SCAN single point (8 atoms, 432 k-points, spin-polarised): 20 s on 4 vCPUs (Intel Xeon).", "NumPy and SciPy, dipolar sum over the spin density: 3 s on 4 vCPUs (Intel Xeon).", "r²SCAN single point with force-theorem magnetic anisotropy, continued from the converged state (8 atoms, 432 k-points, 3,456-point k-mesh for the non-self-consistent bands, spin-polarised): 2.9 min on 4 vCPUs (Intel Xeon).", "Together these used 13 vCPU-minutes."]}}